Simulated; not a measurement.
{"formula": "La3ScMg", "space_group": "C2/m", "property": "relaxed structure and formation energy", "method": {"name": "r²SCAN", "program": "dft", "known_error": "On alloys and other crystals with few anions or none in our tests, it missed measured formation enthalpies by 0.05 eV per atom and volumes by 1.5% on average. Its competing phases and elements may have used any of our builds. Put on one zero, their energies agreed within 0.13 meV per atom in nine of ten, but about one magnetic run in fifty ended in another state."}, "notes": ["DFT took every step of the relaxation. No distortion of lower symmetry was looked for, except any that an order of spins or orbitals brings, so the crystal may be unstable against one.", "The hull is built from a list of measured and predicted phases of these elements, in the same method. Most of those were relaxed by a learned potential and then loosely by DFT, which in a few left the potential's cell as it was.", "In our tests the cohesive energies of 22 transition metals missed by 0.4 eV per atom on average, and a compound carries its elements' errors in proportion.", "The states at the Fermi level are averaged over about 0.1 eV.", "A label such as La1 counts that element's sites, in the structure's order.", "The formation energy is relative to double hcp La, hcp Sc (ferromagnetic in r²SCAN, unlike the real metal; the moments lower that metal by about 40 meV per Sc atom) and hcp Mg.", "Our list of phases has no other structure of this formula, so none was compared."], "caution": "Some of these results are doubtful; see the notes after them.", "structure": {"cell": {"a": 24.389, "b": 3.626, "c": 7.267, "beta": 98.92}, "sites": [["La", "4i", 0.0057, 0, 0.2714], ["La", "4i", 0.2025, 0, 0.3399], ["La", "4i", 0.4016, 0, 0.9516], ["Sc", "4i", 0.2018, 0, 0.8614], ["Mg", "4i", 0.3918, 0, 0.428]], "relaxed_in": "r²SCAN", "before_relaxation": {"source": "a calculated one from the Alexandria database", "space_group": "C2/m", "cell": {"a": 24.572, "b": 3.611, "c": 7.165, "beta": 98.54}, "sites": [["La", "4i", 0.006, 0, 0.2685], ["La", "4i", 0.201, 0, 0.3411], ["La", "4i", 0.3986, 0, 0.9557], ["Sc", "4i", 0.2025, 0, 0.8545], ["Mg", "4i", 0.3931, 0, 0.4318]]}}, "values": {"formation_energy_eV_per_atom": 0.04, "energy_above_hull_meV_per_atom": 100, "cohesive_energy_eV_per_atom": 3.47, "band_gap_eV": 0.0, "states_at_fermi_level_per_eV_per_atom": 1.0, "unenhanced_sommerfeld_coefficient_mJ_per_K2_per_mol_of_atoms": 2.35, "density_g_per_cm3": 5.08, "volume_Å3_per_atom": 31.75, "magnetic_order": "ferromagnetic", "kind_of_order_is_decided_in_this_method": false, "net_moment_μB_per_formula_unit": 0.2, "dimensions_of_bonding": 3, "is_polar": false, "nearest_neighbours_Å": {"La–La": 3.38, "Sc–Mg": 3.38, "Sc–Sc": 3.38, "La–Sc": 3.45}, "neighbours": {"La1": "8 La at 3.38 to 3.91 Å and 4 Mg (2 at 3.55 and 2 at 3.64 Å) [cuboctahedron]", "La2": "4 Sc (2 at 3.45, 1 at 3.47 and 1 at 3.79 Å), 6 La (2 at 3.52, 2 at 3.54 and 2 at 3.63 Å) and 2 Mg at 3.55 Å [cuboctahedron]", "La3": "8 La at 3.49 to 3.65 Å, 2 Mg at 3.51 and 3.78 Å and 2 Sc at 3.54 Å [cuboctahedron]", "Sc": "4 Sc (2 at 3.38 and 2 at 3.63 Å), 2 Mg at 3.38 Å and 6 La at 3.45 to 3.79 Å [cuboctahedron]", "Mg": "2 Sc at 3.38 Å, 8 La at 3.51 to 3.78 Å and 2 Mg at 3.63 Å [cuboctahedron]"}, "lowest_mixture_of_other_formulas": [{"formula": "La4Mg", "space_group": "I4/mmm", "share_of_atoms": 0.667, "formation_energy_eV_per_atom": -0.065, "structure_is_from": "the Materials Project"}, {"formula": "Sc", "share_of_atoms": 0.2}, {"formula": "LaMg", "space_group": "Pm-3m", "share_of_atoms": 0.133, "formation_energy_eV_per_atom": -0.125, "structure_is_from": "the Materials Project"}], "energy_above_that_mixture_meV_per_atom": 100, "lower_form_from_a_second_start": {"space_group": "C2/m", "cell": {"a": 19.813, "b": 3.677, "c": 9.079, "beta": 102.81}, "sites": [["La", "4i", 0.0119, 0, 0.2969], ["La", "4i", 0.1883, 0, 0.3653], ["La", "4i", 0.4006, 0, 0.9814], ["Sc", "4i", 0.2174, 0, 0.8547], ["Mg", "4i", 0.3818, 0, 0.3885]]}}, "notes_on_the_results": {"notes": ["Started from a learned potential's guess instead, DFT relaxes the crystal into another form, with space group C2/m and 32.25 Å³ per atom, which is 38 meV per atom lower, and which the energy above the hull doesn't count. That form is ferromagnetic, with moments of up to 0.44 μB within atomic spheres.", "Neighbours in that form: La1 has 8 La at 3.41 to 3.84 Å and 4 Mg (2 at 3.42 and 2 at 3.65 Å) [anticuboctahedron]. La2 has 7 La at 3.41 to 3.73 Å, 3 Mg (2 at 3.42 and 1 at 3.79 Å) and 2 Sc at 3.54 Å. La3 has 3 Sc (2 at 3.55 and 1 at 3.56 Å), 9 La at 3.68 to 3.88 Å and 1 Mg at 3.80 Å. Sc has 2 Mg at 3.19 Å, 4 Sc (2 at 3.24 and 2 at 3.68 Å) and 5 La (2 at 3.54, 2 at 3.55 and 1 at 3.56 Å). Mg has 2 Sc at 3.19 Å, 8 La at 3.42 to 3.80 Å and 2 Mg at 3.68 Å [anticuboctahedron].", "The other values and the later notes are of the crystal, and not of that form.", "The magnetic order is undecided, since the lowest states are too close to rank with confidence. DFT often gives a metal weak moments that the real one lacks, so this one's may not be real."]}, "run_times": {"relaxation_and_ground_state": ["The learned potential PET-MAD, first guess at the structure, which DFT may not use (10 atoms): 15 s on 4 vCPUs (Intel Xeon).", "r²SCAN single point, 4 runs (10 atoms): from 12 s (120 k-points, light settings) to 74 s (40 k-points, spin-polarised) on 4 vCPUs (Intel Xeon), summing to 2.5 min.", "r²SCAN single point, 39 runs (spin-polarised): from 12 s (10 atoms, 120 k-points, light settings) to 2.5 min (20 atoms, 196 k-points) on 16 vCPUs, summing to 36 min.", "r²SCAN relaxation, 5 runs (spin-polarised): from 20 s (10 atoms, 60 k-points, 3 steps) to 2.4 min (20 atoms, 80 k-points, 6 steps) on 16 vCPUs (AMD EPYC), summing to 5.3 min.", "r²SCAN single point with band energies (10 atoms, 392 k-points, bands at 214 k-points, spin-polarised): 3.4 min on 16 vCPUs (Intel Xeon).", "Together these used 12 vCPU-hours."]}}